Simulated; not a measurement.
{"formula": "Cs3RbAu6S5", "space_group": "P31m", "property": "relaxed structure and formation energy", "method": {"name": "r²SCAN+rVV10", "program": "our DFT code"}, "notes": ["A learned potential took the relaxation's first steps, and DFT finished it. No distortion of lower symmetry was looked for, except any that an order of spins or orbitals brings, so the crystal may be unstable against one.", "The values with spin–orbit coupling rest on a further run, with no atom moved. All the others leave it out. In our tests on six compounds, our DFT code and VASP differed by 0.01 eV per atom on average in the coupling's effect on the formation energy.", "The hull is built from a list of measured and predicted phases of these elements, in the same method. Most of those were relaxed by a learned potential and then loosely by DFT, which in a few left the potential's cell as it was.", "In our tests the cohesive energies of 22 transition metals missed by 0.4 eV per atom on average, and a compound carries its elements' errors in proportion.", "A label such as S1 counts that element's sites, in the structure's order.", "The formation energy is relative to bcc Cs, bcc Rb, fcc Au and orthorhombic S₈.", "Our list of phases has no other structure of this formula, so none was compared.", "The gap in r²SCAN+rVV10 is typically 20 to 30% too narrow, by our tests."], "values": {"formation_energy_eV_per_atom": -0.727, "energy_above_hull_meV_per_atom": 8, "cohesive_energy_eV_per_atom": 3.49, "band_gap_eV": 2.45, "gap_is_direct": false, "least_direct_gap_eV": 2.49, "density_g_per_cm3": 6.53, "volume_Å3_per_atom": 30.96, "magnetic_order": "none", "formation_energy_with_spin_orbit_eV_per_atom": -0.714, "band_gap_with_spin_orbit_eV": 2.36, "least_direct_gap_with_spin_orbit_eV": 2.39, "dimensions_of_bonding": 3, "is_polar": true, "nearest_neighbours_Å": {"Au–S": 2.31, "Rb–S": 3.41, "Cs–S": 3.48}, "neighbours": {"Cs": "5 S (2 at 3.48, 2 at 3.81 and 1 at 3.92 Å) and 8 Au at 3.60 to 3.89 Å", "Rb": "6 S (3 at 3.41 and 3 at 3.63 Å) [RbS₆ trigonal prism]", "Au": "2 S at 2.31 and 2.32 Å (177° apart)", "S1": "3 Au at 2.32 Å and 3 Cs at 3.48 Å [SAu₃Cs₃ octahedron, angles 78 to 103°]", "S2": "2 Au at 2.31 Å (82° apart), 2 Rb at 3.41 and 3.63 Å and 3 Cs (2 at 3.81 and 1 at 3.92 Å)"}, "shortest_distances_of_other_pairs_Å": {"Au–Au": 3.03}, "lowest_mixture_of_other_formulas": [{"formula": "Cs4Au6S5", "space_group": "P31m", "share_of_atoms": 0.75, "formation_energy_eV_per_atom": -0.742, "structure_is_from": "the Materials Project"}, {"formula": "Rb4Au6S5", "space_group": "P-62c", "share_of_atoms": 0.25, "formation_energy_eV_per_atom": -0.715, "structure_is_from": "the Materials Project"}], "energy_above_that_mixture_meV_per_atom": 8}, "structure": {"cell": {"a": 10.279, "c": 5.075}, "sites": [["Cs", "3c", 0.4018, 0, 0], ["Rb", "1a", 0, 0, 0.2799], ["Au", "6d", 0.1702, 0.7211, 0.5214], ["S", "2b", "1/3", "2/3", 0.2966], ["S", "3c", 0.7626, 0, 0.75]], "relaxed_in": "r²SCAN+rVV10", "before_relaxation": {"source": "a calculated one, made by putting other elements into a structure from the Materials Project or the Crystallography Open Database and relaxing it with the learned potential PET-OMat", "space_group": "P31m", "cell": {"a": 10.572, "c": 5.446}, "sites": [["Cs", "3c", 0.4077, 0, 0], ["Rb", "1a", 0, 0, 0.3207], ["Au", "6d", 0.1706, 0.7176, 0.5243], ["S", "2b", "1/3", "2/3", 0.3187], ["S", "3c", 0.7569, 0, 0.7244]]}}, "notes_on_the_results": {"notes": ["No moments survive from a start with parallel spins.", "The band gap is indirect, from M to a point near k = (0.64, −0.32, 0.02). At their nearest, the two edges' k-points lie 0.20 Å⁻¹ apart. The least direct gap lies at a point near k = (0.64, −0.32, 0.02). Here k is in the reciprocal axes of the conventional cell."], "on_the_method": {"known_error": "On compounds with a large volume per atom in our tests, it missed measured formation enthalpies by 0.06 eV per atom and volumes by 1.7% on average. Its competing phases and elements may have used any of our builds. Put on one zero, their energies agreed within 0.13 meV per atom in nine of ten, but about one magnetic run in fifty ended in another state."}}, "run_times": {"relaxation_and_ground_state": ["The learned potential PET-MAD, first guess at the structure, which DFT may not use (15 atoms): 10 s on 4 vCPUs (Intel Xeon).", "Our DFT code, r²SCAN+rVV10 single point, 2 runs (15 atoms): 7 s (16 k-points) and 16 s (24 k-points, spin-polarised) on 4 vCPUs (AMD EPYC).", "Our DFT code, r²SCAN+rVV10 single point (15 atoms, 128 k-points): 8 s on 16 vCPUs (AMD EPYC).", "Our DFT code, r²SCAN+rVV10 relaxation (15 atoms, 24 k-points, 8 steps): 12 s on 16 vCPUs (AMD EPYC).", "Our DFT code, r²SCAN+rVV10 single point with band energies, 3 runs (15 atoms, 24 k-points): from 7 s (bands at 23 k-points) to 12 s (bands at 33 k-points) on 16 vCPUs (AMD EPYC), summing to 26 s.", "Our DFT code, r²SCAN+rVV10+SOC single point with band energies (15 atoms, 16 k-points, bands at 11 k-points): 14 s on 16 vCPUs (AMD EPYC).", "Together these used 18 vCPU-minutes."]}}